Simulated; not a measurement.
{"material": "amorphous SiO₂/largely crystalline HfO₂ with an oxide layer of 75% B and 25% Hg", "family": "dipole layers between amorphous silica and largely crystalline hafnia", "design": {"dopant": "Hg", "codopant": "B", "share": 75}, "added_cations_1e14_per_cm2": {"B": 5.44, "Hg": 1.81}, "method": "Learned potentials made this structure. NEP89 quenched the two films, and PET-MAD relaxed them, and then, with every mass set to 25 u, melted the middle of the stack at 5000 K, held it at 3200 K for 4.5 ps, cooled it to 1400 K in 9 ps and then to 100 K, and relaxed it. r²SCAN at 500 eV (PAW, Γ point, dipole correction) then relaxed it for up to 12 steps, towards 0.12 eV/Å. Atoms tagged 0 stayed where the potentials put them, and those tagged 2 moved as one body. The undoped stacks' and crystalline oxides' values were calculated beforehand in the DFT code, with the same PAW files. A threshold shift is the vacuum step of a blank, which is the same stack with a layer of HfO₂, less this stack's.", "check_against_measurements": "This method missed its check: for six elements, differences between mean shifts were 0.32 V off, where 0.25 was allowed and predicting no change gives 0.44. That supports a large change's direction, and not its size. The other quantities are unchecked. No measured shift was compared for B. No measured shift was compared for Hg.", "limits": "There is no silicon channel, gate metal or fixed charge, and the layer was put at the interface by hand. The potentials have no explicit long-range electrostatics. PET-MAD's energies favour large dipoles more than r²SCAN's do, so it probably exaggerates differences between layers. The slab's free faces can set its gap. The melt's height is fixed by an assumed volume for each oxide, which the added thickness mostly repeats.", "note": "This is one small glass. Its step scatters from glass to glass by 0.6 to 1.2 V, depending on the layer, so only the mean of many is a prediction. A state's shares are as the DFT code divides it among the atoms, and another division would give other shares.", "zero_of_the_shifts": "The blank only adds HfO₂ to HfO₂, which should shift nothing, yet its vacuum step lies 0.26 ± 0.05 V from that of the stack with no layer, for an unknown cause. So the zero of these shifts is unsure by about that much, and those from the blank were mostly more negative than the measured ones.", "threshold_shift_of_all_cells_V": {"mean": -0.563, "standard_error": 0.1, "cells": 96, "mean_from_the_stack_with_no_layer": -0.303}, "r2SCAN": {"vacuum_step_hafnia_less_silica_eV": -1.111, "slab_gap_eV": 3.363, "highest_filled_state_shares": {"O": 0.95, "Si": 0.01, "Hf": 0.03, "B": 0.01, "Hg": 0.0}, "lowest_empty_state_shares": {"O": 0.47, "Si": 0.04, "Hf": 0.02, "B": 0.02, "Hg": 0.45}, "threshold_shift_V": -0.516, "largest_force_left_eV_per_angstrom": 0.181, "dopants": {"B": {"effective_coordination_number": 2.98, "oxygen_bond_angstrom": 1.374, "share_of_its_oxygens_on_Si": 0.36, "share_of_its_oxygens_on_Hf": 0.36}, "Hg": {"effective_coordination_number": 2.26, "oxygen_bond_angstrom": 2.067, "share_of_its_oxygens_on_Si": 0.75, "share_of_its_oxygens_on_Hf": 0.5}}, "Si_O_Si_bridges": 42, "oxygens_on_one_Si": 12, "O_O_bonds": 0}, "structure_from_the_learned_potentials": {"cell_angstrom": [10.5, 10.5, 29.0], "elements": "O O O Si O Si Si Si O O O O O O Si O Si Si O O O O O O Si O Si O O Si Si Si O Si O O O Si Si O O O O O O O O Si O O O Si O Si O O O O O O Si O Si O Si O Si O Si O Si O O O O O O O Hf O O O O O O Hf Hf Hf O Hf O Hf O O Hf O O O O O O O O O O Hf O O Hf O O O O Hf O Hf Hf O O O O Hf O Hf O O Hf O O O Hf Hf O O Hf Hf Hf Hf O Hf Hf O O Hf O O B O O B Hg O B O B B O O Hg O B O O", "tags": "1010001111111110011110001100010101011111001110111010111000000010011100001121121121221222111112221212112112221122111122222121122111112122222122211111111111111111111", "positions_angstrom": [[3.178, 10.267, 10.882], [4.009, 0.845, 5.895], [1.06, 3.934, 12.452], [4.506, 9.771, 6.01], [3.148, 3.468, 6.362], [2.521, 4.906, 6.959], [3.166, 6.283, 11.572], [9.772, 3.036, 9.312], [6.643, 1.049, 15.614], [9.697, 4.044, 15.848], [9.698, 5.68, 11.528], [9.51, 0.143, 13.32], [2.877, 5.442, 12.913], [9.441, 0.451, 16.062], [6.953, 2.298, 16.544], [4.399, 2.02, 8.255], [7.486, 9.611, 6.201], [4.795, 2.977, 9.588], [1.277, 0.61, 14.951], [3.388, 3.444, 10.267], [5.252, 10.47, 12.523], [7.993, 0.663, 6.06], [10.472, 0.589, 6.444], [8.596, 8.468, 5.787], [4.801, 0.226, 10.989], [9.408, 8.057, 10.187], [9.773, 7.464, 6.343], [3.448, 8.718, 5.299], [9.188, 4.302, 8.472], [2.166, 0.016, 16.187], [3.411, 1.947, 6.958], [8.765, 6.98, 11.217], [0.634, 7.739, 5.453], [2.306, 4.405, 9.578], [2.069, 1.305, 7.616], [10.408, 8.842, 14.54], [0.802, 9.29, 12.018], [10.274, 10.492, 14.786], [2.161, 9.006, 11.157], [9.449, 3.112, 10.909], [2.666, 6.396, 6.251], [0.243, 10.16, 8.84], [8.848, 7.977, 12.541], [5.754, 4.402, 9.489], [6.818, 3.731, 15.802], [9.349, 5.873, 6.27], [5.676, 9.808, 9.961], [9.985, 9.072, 12.961], [1.573, 8.296, 9.813], [8.902, 1.745, 8.338], [5.222, 1.783, 10.617], [9.834, 4.478, 6.984], [4.689, 6.132, 11.065], [9.984, 4.166, 12.086], [0.948, 3.439, 9.381], [1.863, 9.152, 7.139], [10.144, 7.732, 7.92], [6.03, 9.548, 5.428], [9.42, 3.087, 6.178], [0.948, 4.583, 7.133], [9.185, 1.55, 6.738], [3.348, 5.159, 8.316], [5.867, 6.073, 9.964], [7.209, 9.273, 7.764], [2.166, 7.961, 6.024], [5.006, 3.992, 14.256], [0.088, 8.564, 9.213], [2.07, 5.708, 10.494], [1.078, 0.036, 7.5], [4.611, 9.432, 7.608], [5.838, 8.989, 8.562], [5.655, 7.423, 8.951], [1.347, 0.258, 17.598], [3.039, 7.667, 19.818], [1.656, 4.177, 23.649], [5.856, 2.364, 17.83], [8.964, 9.344, 18.145], [4.095, 0.668, 23.699], [9.775, 0.775, 18.038], [8.31, 0.765, 19.587], [1.691, 2.43, 21.692], [8.268, 2.333, 17.527], [1.655, 0.677, 23.645], [6.908, 7.672, 23.65], [0.467, 0.596, 19.95], [5.533, 4.171, 22.176], [0.284, 4.174, 22.173], [8.201, 5.92, 23.273], [0.277, 2.576, 18.162], [7.173, 2.449, 19.612], [5.961, 9.398, 18.114], [1.749, 5.998, 19.613], [5.639, 5.959, 18.074], [4.098, 4.17, 23.7], [5.532, 0.669, 22.177], [9.345, 0.673, 23.701], [7.621, 7.67, 15.76], [1.693, 9.422, 21.691], [3.644, 0.76, 16.169], [9.348, 4.172, 23.699], [8.426, 5.966, 17.873], [0.425, 7.732, 20.036], [9.664, 2.425, 21.883], [3.809, 4.168, 16.255], [8.293, 7.572, 19.804], [8.199, 9.42, 23.275], [9.669, 9.425, 21.886], [4.416, 2.42, 21.886], [7.337, 9.392, 19.577], [3.372, 2.47, 18.437], [6.943, 5.922, 21.69], [9.667, 5.922, 21.88], [3.484, 9.471, 18.178], [4.541, 4.172, 18.078], [5.831, 7.646, 20.071], [9.651, 4.244, 17.819], [8.198, 2.422, 23.276], [4.417, 9.419, 21.883], [6.944, 9.416, 21.692], [6.907, 4.174, 23.646], [1.657, 7.671, 23.643], [4.417, 0.701, 18.492], [1.694, 5.919, 21.687], [9.728, 7.482, 18.325], [8.357, 4.082, 19.523], [4.418, 5.92, 21.883], [0.282, 0.676, 22.176], [5.776, 0.762, 20.015], [3.013, 0.598, 19.962], [5.816, 4.076, 19.949], [1.882, 9.418, 19.491], [1.715, 2.312, 19.589], [9.349, 7.67, 23.696], [1.138, 8.206, 17.719], [0.284, 7.671, 22.171], [5.536, 7.669, 22.176], [2.948, 5.919, 23.272], [2.947, 2.421, 23.274], [4.097, 7.669, 23.7], [7.116, 5.87, 19.507], [2.949, 9.418, 23.274], [6.941, 2.42, 21.693], [6.904, 0.671, 23.646], [4.566, 7.754, 18.45], [2.406, 8.931, 15.855], [3.27, 4.891, 19.298], [2.229, 8.002, 16.858], [8.799, 5.912, 14.76], [3.143, 7.038, 17.132], [2.173, 4.298, 13.182], [7.166, 9.583, 15.634], [0.784, 4.15, 20.119], [9.238, 4.606, 14.713], [7.317, 6.405, 10.702], [3.796, 3.929, 14.93], [7.614, 6.495, 15.096], [2.98, 7.844, 11.92], [0.452, 5.744, 18.064], [4.418, 0.508, 14.248], [2.644, 3.567, 14.239], [6.085, 4.524, 14.92], [6.432, 5.82, 14.768], [9.22, 3.935, 13.497]]}, "structure_after_r2SCAN": {"cell_angstrom": [10.5, 10.5, 29.0], "elements": "O O O Si O Si Si Si O O O O O O Si O Si Si O O O O O O Si O Si O O Si Si Si O Si O O O Si Si O O O O O O O O Si O O O Si O Si O O O O O O Si O Si O Si O Si O Si O Si O O O O O O O Hf O O O O O O Hf Hf Hf O Hf O Hf O O Hf O O O O O O O O O O Hf O O Hf O O O O Hf O Hf Hf O O O O Hf O Hf O O Hf O O O Hf Hf O O Hf Hf Hf Hf O Hf Hf O O Hf O O B O O B Hg O B O B B O O Hg O B O O", "tags": "1010001111111110011110001100010101011111001110111010111000000010011100001121121121221222111112221212112112221122111122222121122111112122222122211111111111111111111", "positions_angstrom": [[3.151, 10.251, 10.856], [4.009, 0.845, 5.895], [1.026, 3.862, 12.332], [4.506, 9.771, 6.01], [3.148, 3.468, 6.362], [2.521, 4.906, 6.959], [3.112, 6.274, 11.556], [9.762, 3.009, 9.283], [6.475, 0.62, 15.475], [9.543, 3.494, 15.809], [9.621, 5.584, 11.521], [9.396, 0.073, 13.173], [2.784, 5.417, 12.878], [9.202, 0.182, 15.934], [6.728, 1.902, 16.393], [4.399, 2.02, 8.255], [7.486, 9.611, 6.201], [4.766, 2.963, 9.597], [1.087, 0.492, 14.891], [3.355, 3.435, 10.261], [5.207, 10.423, 12.508], [7.993, 0.663, 6.06], [10.472, 0.589, 6.444], [8.596, 8.468, 5.787], [4.772, 0.209, 10.977], [9.438, 7.966, 10.169], [9.773, 7.464, 6.343], [3.448, 8.718, 5.299], [9.188, 4.302, 8.472], [1.931, -0.28, 16.058], [3.411, 1.947, 6.958], [8.726, 6.893, 11.163], [0.634, 7.739, 5.453], [2.278, 4.394, 9.564], [2.069, 1.305, 7.616], [10.271, 8.747, 14.39], [0.73, 9.256, 11.916], [10.094, 10.385, 14.658], [2.136, 8.99, 11.12], [9.402, 3.033, 10.859], [2.666, 6.396, 6.251], [0.243, 10.16, 8.84], [8.746, 7.904, 12.462], [5.714, 4.384, 9.476], [6.658, 3.342, 15.672], [9.349, 5.873, 6.27], [5.671, 9.812, 9.952], [9.89, 9.013, 12.82], [1.595, 8.277, 9.758], [8.902, 1.745, 8.338], [5.183, 1.771, 10.631], [9.834, 4.478, 6.984], [4.634, 6.123, 11.037], [9.94, 4.063, 12.038], [0.93, 3.417, 9.355], [1.863, 9.152, 7.139], [10.144, 7.732, 7.92], [6.03, 9.548, 5.428], [9.42, 3.087, 6.178], [0.948, 4.583, 7.133], [9.185, 1.55, 6.738], [3.348, 5.159, 8.316], [5.819, 6.051, 9.94], [7.209, 9.273, 7.764], [2.166, 7.961, 6.024], [5.052, 4.093, 14.077], [0.096, 8.555, 9.209], [2.025, 5.707, 10.46], [1.078, 0.036, 7.5], [4.611, 9.432, 7.608], [5.838, 8.989, 8.562], [5.655, 7.423, 8.951], [1.121, -0.134, 17.482], [2.693, 7.233, 19.608], [1.324, 3.707, 23.435], [5.584, 1.907, 17.624], [8.68, 8.972, 17.988], [3.762, 0.198, 23.485], [9.472, 0.355, 17.941], [7.996, 0.326, 19.462], [1.359, 1.96, 21.478], [7.995, 1.92, 17.441], [1.322, 0.207, 23.432], [6.575, 7.201, 23.436], [0.147, 0.121, 19.774], [5.2, 3.701, 21.962], [-0.048, 3.704, 21.96], [7.868, 5.45, 23.06], [0.038, 2.082, 17.99], [6.862, 1.998, 19.425], [5.694, 8.91, 17.88], [1.371, 5.601, 19.402], [5.403, 5.52, 17.829], [3.765, 3.7, 23.486], [5.2, 0.199, 21.963], [9.013, 0.203, 23.488], [8.019, 7.34, 15.978], [1.361, 8.952, 21.478], [3.432, 0.412, 16.11], [9.016, 3.702, 23.485], [8.123, 5.375, 17.672], [0.085, 7.301, 19.763], [9.331, 1.955, 21.67], [3.756, 3.675, 15.994], [7.978, 7.112, 19.458], [7.866, 8.95, 23.061], [9.336, 8.955, 21.672], [4.083, 1.95, 21.672], [7.023, 8.936, 19.375], [3.126, 2.1, 18.373], [6.61, 5.452, 21.476], [9.334, 5.452, 21.666], [3.209, 9.016, 18.005], [4.279, 3.75, 17.883], [5.51, 7.177, 19.863], [9.446, 3.775, 17.818], [7.865, 1.952, 23.062], [4.085, 8.949, 21.67], [6.611, 8.946, 21.479], [6.575, 3.704, 23.432], [1.324, 7.201, 23.429], [4.114, 0.254, 18.313], [1.361, 5.449, 21.473], [9.349, 7.044, 17.888], [8.058, 3.619, 19.452], [4.085, 5.45, 21.669], [-0.051, 0.205, 21.962], [5.472, 0.282, 19.81], [2.698, 0.128, 19.772], [5.474, 3.626, 19.731], [1.549, 8.943, 19.264], [1.437, 1.801, 19.403], [9.016, 7.2, 23.482], [0.825, 7.8, 17.408], [-0.048, 7.201, 21.957], [5.203, 7.199, 21.962], [2.616, 5.449, 23.058], [2.615, 1.951, 23.061], [3.765, 7.199, 23.486], [6.82, 5.415, 19.296], [2.616, 8.948, 23.06], [6.608, 1.95, 21.479], [6.572, 0.2, 23.432], [4.215, 7.247, 18.237], [2.137, 8.671, 15.619], [2.985, 4.735, 18.854], [1.943, 7.672, 16.56], [9.064, 5.591, 14.876], [2.887, 6.724, 16.768], [2.177, 4.186, 13.004], [7.171, 9.184, 15.706], [0.451, 3.714, 19.839], [9.289, 4.219, 14.722], [7.278, 6.347, 10.652], [3.851, 3.714, 14.654], [7.897, 6.157, 15.264], [2.93, 7.834, 11.914], [0.145, 5.359, 17.815], [4.269, 0.254, 14.221], [2.779, 3.311, 13.864], [6.135, 4.356, 14.879], [6.678, 5.607, 14.912], [9.21, 3.712, 13.436]]}, "run_times": ["melt and quench of 2 cells with the learned potential PET-MAD, 64 runs (163 atoms): 2,008 to 6,392 s each on 4 vCPUs (AMD EPYC, Intel Xeon).", "r²SCAN relaxation, 120 runs (163 atoms): 135 to 1,587 s each on 16 vCPUs (AMD EPYC, Intel Xeon).", "HSE06 single point, 3 runs (163 atoms): 745 to 1,022 s each on 16 vCPUs (Intel Xeon)."]}